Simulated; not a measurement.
{"formula": "Sc2Co2CuZn5", "space_group": "P4/mbm", "property": "Bader charges", "method": {"name": "r²SCAN, with Bader's analysis of the density", "program": "our DFT code", "known_error": "In our tests on over 100 crystals, our DFT code's and VASP's mean charges of an element differed by 0.01 e in the median, and by about 0.3 e at most, in perchlorates, where our DFT code's match a calculation with all the electrons."}, "notes": ["A Bader charge is not an oxidation state: in a salt it's usually smaller, and in an alloy it also counts how the atoms share the space.", "Our own script averages the atoms' charges, and gives any maximum of the density on a bond between two like atoms of a non-metal or metalloid to those atoms.", "Electrons between the atoms, as in an electride, count as an atom's unless the density has a maximum there.", "The remaining notes are on the crystal's structure and ground state.", "r²SCAN puts the magnetic metals Cr, Fe and Co too low in energy beside many of their compounds, so one that has been made can seem unstable, most of all where that element is among its competing phases.", "r²SCAN can give a metal moments that are too large, or that the real one lacks, and can choose the wrong order."], "caution": "The crystal's structure or ground state is in some doubt; see the notes after the results.", "structure": {"cell": {"a": 8.58, "c": 3.986}, "sites": [["Sc", "4g", 0.1752, 0.6752, 0], ["Co", "4g", 0.3819, 0.8819, 0], ["Cu", "2a", 0, 0, 0], ["Zn", "2c", 0, 0.5, 0.5], ["Zn", "8j", 0.0656, 0.2043, 0.5]], "relaxed_in": "r²SCAN", "starting_structure": "a calculated one from the Alexandria database"}, "values": {"mean_charges_e": {"Sc": 1.5, "Co": -0.73, "Cu": -0.22, "Zn": -0.26}, "mean_basin_volumes_Å3": {"Sc": 11.1, "Co": 15.1, "Cu": 15.8, "Zn": 15.7}}, "ground_state": {"method": "r²SCAN", "program": "our DFT code", "energy_above_hull_meV_per_atom": 128, "magnetic_order": "antiferromagnetic", "kind_of_order_is_decided_in_this_method": false}, "notes_on_the_results": {"notes": ["The remaining notes are on the crystal's structure and ground state.", "The magnetic order is undecided, since the lowest states are too close to rank with confidence."]}, "run_times": {"this_property": ["Our DFT code, r²SCAN single point with Bader charges (40 atoms, 144 k-points, spin-polarised): 2.3 min on 16 vCPUs (Intel Xeon)."]}}